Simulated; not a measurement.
{"formula": "Mg7Al3", "space_group": "C2/m", "property": "electric field gradients and quadrupole couplings", "method": {"name": "r²SCAN", "program": "dft", "known_error": "In our tests on 74 crystals, 83 quadrupole couplings of various elements lay typically 10% from the measured ones, and within 25% four times in five, though small ones can be far off."}, "notes": ["The gradients are for atoms at rest. Vzz is the tensor's principal value of largest size. A coupling is the size of eQVzz/h, for the isotope's tabulated quadrupole moment Q (Stone, IAEA, INDC(NDS)-0833, 2021). A site's number counts its element's sites in the structure's order."], "caution": "Some of these results are doubtful; see the notes after them.", "values": {"sites": {"Mg1": {"Vzz_1e21_V_per_m2": 0.2, "asymmetry": 0.05, "isotope": "25Mg", "quadrupole_coupling_size_MHz": 0.97, "highest_NQR_line_MHz": 0.291}, "Mg2": {"Vzz_1e21_V_per_m2": 0.1, "asymmetry": 0.84, "isotope": "25Mg", "quadrupole_coupling_size_MHz": 0.491, "highest_NQR_line_MHz": 0.133}, "Mg3": {"Vzz_1e21_V_per_m2": -0.15, "asymmetry": 0.08, "isotope": "25Mg", "quadrupole_coupling_size_MHz": 0.737, "highest_NQR_line_MHz": 0.221}, "Mg4": {"Vzz_1e21_V_per_m2": 0.1, "asymmetry": 0.3, "isotope": "25Mg", "quadrupole_coupling_size_MHz": 0.488, "highest_NQR_line_MHz": 0.144}, "Al1": {"Vzz_1e21_V_per_m2": -0.28, "asymmetry": 0.04, "Vzz_axis": "at 45° to its shortest bond (to Mg)", "isotope": "27Al", "quadrupole_coupling_size_MHz": 0.978, "highest_NQR_line_MHz": 0.293}, "Al2": {"Vzz_1e21_V_per_m2": 0.23, "asymmetry": 0.69, "Vzz_axis": "at 73° to its shortest bond (to Mg)", "isotope": "27Al", "quadrupole_coupling_size_MHz": 0.833, "highest_NQR_line_MHz": 0.232}}}, "structure": {"cell": {"a": 15.606, "b": 4.308, "c": 6.16, "beta": 101.63}, "sites": [["Mg", "2a", 0, 0, 0], ["Mg", "4i", 0.2003, 0, 0.6039], ["Mg", "4i", 0.3977, 0, 0.1968], ["Mg", "4i", 0.4018, 0, 0.6996], ["Al", "2c", 0, 0, 0.5], ["Al", "4i", 0.2046, 0, 0.0967]], "relaxed_in": "r²SCAN", "starting_structure": "a calculated one from the Alexandria database"}, "ground_state": {"method": "r²SCAN", "program": "dft", "energy_above_hull_meV_per_atom": 30, "magnetic_order": "none"}, "notes_on_the_results": {"notes": ["At Al2, a coarser mesh of k-points changes the gradient by 7%.", "By Löwdin's projections, Al1's p orbital along the axis of Vzz holds 1.21 electrons, and the two across it 1.17 each on average; Al2's p orbital along the axis of Vzz holds 1.04 electrons, and the two across it 1.07 each on average. These counts move charge from anions to cations, so they compare only between sites with like neighbours, and to about 0.03 electron. In our tests an imbalance of under 0.2 electron followed the gradient poorly.", "At Mg1, Mg2, Mg3 and Mg4, a coarser mesh of k-points may change the gradient by up to a quarter, or by 0.04 × 10²¹ V/m² where it is small.", "Where the asymmetry is near 1, Vzz's sign and axis say little."]}, "run_times": {"this_property": ["r²SCAN single point with electric field gradients, 2 runs (10 atoms): 12 s (1,024 k-points) and 23 s (2,112 k-points) on 16 vCPUs (AMD EPYC).", "r²SCAN single point (10 atoms, 450 k-points): 11 s on 16 vCPUs (AMD EPYC).", "Together these used 12 vCPU-minutes."]}}